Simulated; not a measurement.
{"formula": "HfZr3N", "space_group": "Pm-3m", "property": "optical response and colour of a metal", "method": {"name": "r²SCAN", "program": "dft", "known_error": "In our tests on 21 metals, its reflectance near 633 nm missed the measured one by 4 percentage points in the median, but by 19 to 28 in copper, TiN and AuAl₂, and in an earlier test by 38 in VN."}, "notes": ["The spectrum is that of independent particles, without local fields or spin–orbit coupling. The free electrons' damping isn't calculated, but taken as 0.1 eV. The transitions between bands are smeared by 0.1 eV, and their lifetimes, which would smooth peaks and dips, are left out.", "A reflectance is a flat surface's at normal incidence, and the colour is that of its mirror reflection in daylight. They and ε are means over polarisations. The film is free-standing and has that mean ε, and the sunlight is AM1.5G. The sphere is far smaller than the wavelength, and a value for a range is a mean over photon energy. The dip is the lowest clear local minimum from 390 to 750 nm, and its place is only rough.", "The lowest plasmon is taken as the first energy at which ε₁ rises through zero with an ε₂ under 2, or under 5 if that zero is sharp. The strongest peak of energy loss can lie far higher. Over 8 eV ε₁ often grazes zero, so the plasmon can be many eV wide, and another zero could have counted. Its energy hasn't been tested against measurement."], "caution": "The crystal's structure or ground state is in some doubt; see the notes after the results.", "structure": {"cell": {"a": 4.549}, "sites": [["Hf", "1a", 0, 0, 0], ["Zr", "3c", 0, 0.5, 0.5], ["N", "1b", 0.5, 0.5, 0.5]], "relaxed_in": "r²SCAN", "starting_structure": "a calculated one from the Alexandria database"}, "values": {"unscreened_plasma_energy_of_free_electrons_eV": 4.33, "lowest_plasmon_eV": 12.81, "interband_onset_eV": null, "reflectance_percent": {"450 nm": 50, "550 nm": 55, "633 nm": 53, "650 nm": 54}, "permittivity_at_633_nm": {"ε1": 0.51, "ε2": 19}, "dip_in_reflectance": {"wavelength_nm": 460, "reflectance_percent": 50}, "interband_ε2": {"0.5 eV": 38, "0.75 eV": 34, "1 eV": 35, "1.25 eV": 24, "1.5 eV": 21, "2 eV": 19, "3 eV": 18, "5 eV": 6.9}, "colour_CIELAB": {"L*": 78, "a*": -1, "b*": 3, "C*": 3}, "sunlight_absorbed_by_an_opaque_piece_percent": 43, "daylight_through_a_10_nm_film_percent": 23, "absorption_of_a_small_sphere_in_water_um2_per_um3": {"400 to 700 nm": 14, "700 to 1350 nm": 5.6}, "mean_interband_ε2_from_800_to_2500_nm": 30}, "ground_state": {"method": "r²SCAN", "program": "dft", "energy_above_hull_meV_per_atom": 62, "magnetic_order": "none"}, "notes_on_the_results": {"notes": ["The mean ε₁ first rises through zero at 1.38 eV, but with an ε₂ of 21 that is too damped to count as a plasmon. The lowest zero that is sharp, or has little loss, is the plasmon at 12.81 eV.", "The mean ε₂ of the transitions between bands is already over 1 at 0.3 eV, the lowest energy that is looked at, so no onset is given. A clear window, in which it stays under 1 just above the plasmon, is looked for only where the plasmon lies under 5 eV.", "The absorption of a small sphere of it in water has no strong, clear peak between 0.5 and 5 eV, but rises to 71 μm² per μm³ by 5 eV. The sphere's plasmon needs ε₁ near −3.5 and a small ε₂.", "The remaining notes are on the crystal's structure and ground state.", "Another structure of this formula, one from Alexandria in space group Pmn2_1, lies 45 meV per atom below the crystal."]}, "run_times": {"this_property": ["r²SCAN single point with independent-particle optics (5 atoms, 686 k-points, 48 empty bands): 3.4 min on 4 vCPUs (AMD EPYC)."]}}